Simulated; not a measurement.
{"formula": "Sc3CrAl3Si2", "space_group": "P-62m", "property": "electric field gradients and quadrupole couplings", "method": {"name": "r²SCAN", "program": "dft", "known_error": "In our tests on 74 crystals, none a known magnet or with a U, 83 quadrupole couplings lay typically 10% from the measured ones, but small ones can be far off, and in four salts with nearly degenerate d orbitals Fe's Mössbauer splittings were mostly 1.6 to 3 times too large."}, "notes": ["The gradients are for atoms at rest. Vzz is the tensor's principal value of largest size. A coupling is the size of eQVzz/h, for the isotope's tabulated quadrupole moment Q (Stone, IAEA, INDC(NDS)-0833, 2021).", "The remaining notes are on the crystal's structure and ground state.", "r²SCAN puts the magnetic metals Cr, Fe and Co too low in energy beside many of their compounds, so one that has been made can seem unstable, most of all where that element is among its competing phases.", "r²SCAN can give a metal moments that are too large, or that the real one lacks, and can choose the wrong order."], "caution": "Some of these results are doubtful; see the notes after them.", "values": {"sites": {"Sc": {"Vzz_1e21_V_per_m2": -0.83, "asymmetry": 0.17, "isotope": "45Sc", "quadrupole_coupling_size_MHz": 4.43, "highest_NQR_line_MHz": 0.947}, "Cr": {"Vzz_1e21_V_per_m2": -2.66, "asymmetry": 0.12, "isotope": "53Cr", "quadrupole_coupling_size_MHz": 9.66, "highest_NQR_line_MHz": 4.84}, "Al": {"Vzz_1e21_V_per_m2": -2.0, "asymmetry": 0.73, "Vzz_axis": "along c", "isotope": "27Al", "quadrupole_coupling_size_MHz": 7.07, "highest_NQR_line_MHz": 1.96}, "Si": {"Vzz_1e21_V_per_m2": -1.71, "asymmetry": 0.05}}}, "structure": {"cell": {"a": 6.624, "c": 4.083}, "sites": [["Sc", "3f", 0.4221, 0, 0], ["Cr", "1a", 0, 0, 0], ["Al", "3g", 0.7548, 0, 0.5], ["Si", "2d", "1/3", "2/3", 0.5]], "relaxed_in": "r²SCAN", "starting_structure": "a calculated one from the Alexandria database"}, "ground_state": {"method": "r²SCAN", "program": "dft", "energy_above_hull_meV_per_atom": 25, "magnetic_order": "antiferromagnetic", "kind_of_order_is_decided_in_this_method": false}, "notes_on_the_results": {"notes": ["By Löwdin's projections, Al's p orbital along the axis of Vzz holds 0.99 electrons, and the two across it 0.73 each on average. These counts move charge from anions to cations, so they compare only between sites with like neighbours, and to about 0.03 electron. In our tests such counts followed large changes of a gradient, but not always those of about 10%.", "At Sc, Cr and Si, a coarser mesh of k-points may change the gradient by up to a quarter, or by 0.04 × 10²¹ V/m² where it is small.", "The gradients are those of the magnetic state, whose order, uneven filling of the orbitals or slight distortion can give a site a gradient or an asymmetry that the structure's symmetry forbids. Where it makes a site's atoms differ, the largest is given. Vzz runs from −2.00 to −1.91 at Al and from −0.83 to −0.74 at Sc. An NQR line leaves out the hyperfine field of that order, which would split it.", "The remaining notes are on the crystal's structure and ground state.", "The magnetic order is undecided, since the lowest states are too close to rank with confidence."]}, "run_times": {"this_property": ["r²SCAN single point with electric field gradients, 2 runs (18 atoms, spin-polarised): 50 s (288 k-points) and 54 s (616 k-points) on 16 vCPUs.", "r²SCAN single point (18 atoms, 384 k-points, spin-polarised): 27 s on 16 vCPUs (AMD EPYC).", "Together these used 35 vCPU-minutes."]}}